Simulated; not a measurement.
{"formula": "YSc2Te4", "space_group": "Cmcm", "property": "magnetic ground state among collinear orders", "method": {"name": "r²SCAN+rVV10", "program": "dft", "known_error": "On metals with no moment on V to Ni or in an f shell in our tests, it told rightly whether a magnet has a net moment or is an antiferromagnet in 4 of 7, gave moments to 7 of 18 that have no magnetic order, and made weak magnets' moments several times too large. Its competing phases and elements may have used any of our builds. Put on one zero, their energies agreed within 0.13 meV per atom in nine of ten, but about one magnetic run in fifty ended in another state."}, "notes": ["The moments are spins alone, and a site's is that within a sphere whose radius is about 0.4 of its atom's shortest bond.", "The polarisation is averaged over about 0.1 eV.", "The values leave out spin–orbit coupling."], "caution": "Some of these results are doubtful; see the notes after them.", "structure": {"cell": {"a": 4.125, "b": 13.645, "c": 14.361}, "sites": [["Y", "4c", 0, 0.1254, 0.25], ["Sc", "8f", 0, 0.3712, 0.066], ["Te", "4a", 0, 0, 0], ["Te", "4c", 0, 0.4586, 0.25], ["Te", "8f", 0, 0.2741, 0.6177]], "relaxed_in": "r²SCAN+rVV10", "starting_structure": "a calculated one from the Alexandria database"}, "values": {"magnetic_order": "ferromagnetic", "kind_of_order_is_decided_in_this_method": false, "net_moment_μB_per_formula_unit": 0.24, "magnetisation_T": 0.014, "site_moments_μB": {"Sc": 0.07}, "spin_polarisation_at_fermi_level_percent": 29}, "ground_state": {"method": "r²SCAN+rVV10", "program": "dft", "energy_above_hull_meV_per_atom": 57}, "notes_on_the_results": {"notes": ["Another structure of this formula, one from Alexandria in space group C2/m, lies 30 meV per atom below the crystal.", "The magnetic order is undecided, since the lowest states are too close to rank with confidence. The values are for one of them. The pairs that Te bridges at over 140° are Sc–Te–Sc at 5.74 Å (180°). DFT often gives a metal weak moments that the real one lacks, so this one's may not be real.", "No state is clearly lower than this one, of those found from eight collinear starts. With the full k-points, and relaxed only where that promised a gain, the best other state, which has no moments, lies 0.8 meV per Sc higher. One rougher run, whose opposed spins are slight within the atomic spheres, ended 0.1 meV per Sc above parallel spins, and isn't counted among the other states.", "Its states at the Fermi level have no value with spin–orbit coupling, since the ground state and the further runs with it and without it don't all have the same net moment, which may or may not be the coupling's doing."]}}